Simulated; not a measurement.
{"formula": "Ag2Pt3O8", "space_group": "C2/m", "property": "band gap", "method": {"name": "HSE06, without phonons or spin–orbit coupling", "program": "dft", "known_error": "In our tests HSE06 and r²SCAN disagreed on which magnets are half-metals, as on Co₂MnSi and Co₂FeSi, and we have no test of one spin's gap against measurement."}, "notes": ["HSE06 exaggerates a metal's splitting of the spins, and can make a half-metal of one that really has no such gap, or no moments.", "The calculation keeps the crystal's symmetry, so it could miss a gap that needs orbitals or charges to order, or atoms to pair.", "Spin–orbit coupling, which is left out, can open a gap in a partly filled 4d or 5d shell.", "The remaining notes are on the crystal's structure and ground state.", "Without a U, r²SCAN can turn an insulating oxide or halide with moments into a metal.", "r²SCAN can give a metal moments that are too large, or that the real one lacks, and can choose the wrong order."], "caution": "The crystal's structure or ground state is in some doubt; see the notes after the results.", "values": {"band_gap_eV": 0.0, "gap_of_one_spin_eV": 3.2, "sizes_of_the_largest_moments_within_atomic_spheres_μB": {"Ag": 0.25, "O": 0.2, "Pt": 0.13}}, "structure": {"cell": {"a": 10.729, "b": 6.199, "c": 5.293, "beta": 106.09}, "sites": [["Ag", "4i", 0.2929, 0, 0.8846], ["Pt", "2a", 0, 0, 0], ["Pt", "4h", 0, 0.2537, 0.5], ["O", "4i", 0.0961, 0, 0.3897], ["O", "4i", 0.3977, 0, 0.5708], ["O", "8j", 0.1066, 0.2202, 0.8722]], "relaxed_in": "r²SCAN", "starting_structure": "a calculated one from the Alexandria database"}, "ground_state": {"method": "r²SCAN", "program": "dft", "energy_above_hull_meV_per_atom": 50, "band_gap_eV": 0.0, "band_gap_with_spin_orbit_eV": 0.0, "magnetic_order": "ferromagnetic", "kind_of_order_is_decided_in_this_method": false}, "notes_on_the_results": {"notes": ["The valence and conduction bands overlap, by at least 0.12 eV.", "It is a half-metal in HSE06: the majority spin has a gap of 3.20 eV, with the Fermi level about 0.6 eV above the gap's lower edge.", "HSE06's result is from a start with a U on the d or f orbitals (but none in the result), which ends 13 meV per atom below the usual start, with no atom moved.", "In r²SCAN it is a half-metal too.", "The remaining notes are on the crystal's structure and ground state.", "The magnetic order is undecided, since the lowest states are too close to rank with confidence.", "Spin–orbit coupling takes the ground state's density of states at the Fermi level from 0.22 to 0.28 per eV per atom."]}, "run_times": {"this_property": ["HSE06 single point with band energies, 2 runs (13 atoms, 105 k-points, bands at 14 k-points, spin-polarised): 8.2 to 15 min each on 16 vCPUs (AMD EPYC).", "PBEsol+U single point (13 atoms, 3×3×3 k-mesh, spin-polarised): 8 s on 4 vCPUs (AMD EPYC).", "HSE06 single point (13 atoms, 105 k-points, spin-polarised): 2.5 min on 16 vCPUs (AMD EPYC).", "Together these used 6.8 vCPU-hours."]}}